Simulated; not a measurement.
{"formula": "C10H13O11Pr", "space_group": "P-1", "property": "effective masses", "method": {"name": "r²SCAN+rVV10 without spin–orbit coupling or phonons, as the bare bands' conductivity masses, averaged over each edge's carriers at 300 K", "program": "Our DFT code and BoltzTraP2 26.3.1"}, "notes": ["A carrier's mass is the harmonic mean over directions.", "The distance to the next band is the least at one k-point, among the states within 0.1 eV of the edge.", "A density-of-states mass gives the effective density of states at 300 K, and can lie under the conductivity mass where a band isn't parabolic.", "Real 4f levels, which are left out, can lie within the gap, and then take the place of a band edge.", "Values are capped at 50 mₑ. A heavier mass is only rough, and the interpolation's noise can make it far too light.", "Coordinates of k are in the reciprocal axes of the conventional cell.", "The remaining notes are on the crystal's structure and ground state.", "Pr is calculated as trivalent, with its 4f electrons held in the core, so their moment and levels are left out. Its PAW file is pslibrary's, regenerated with an added f projector that was set by agreement with VASP.", "Pr's filled 4f level can really lie above the anions' bands, and narrow the gap greatly.", "The gap in r²SCAN+rVV10 is usually too narrow, unless a real 4f level lies inside it."], "caution": "Some of these results are doubtful; see the notes after them.", "structure": {"cell": {"a": 8.915, "b": 8.886, "c": 9.7, "alpha": 73.31, "beta": 68.99, "gamma": 68.52}, "sites": [["Pr", "2i", 0.2239, 0.0392, 0.0319], ["H", "2i", 0.0424, 0.8833, 0.3457], ["H", "2i", 0.0601, 0.3693, 0.2705], ["H", "2i", 0.0506, 0.4673, 0.8], ["H", "2i", 0.0709, 0.5838, 0.3631], ["H", "2i", 0.0947, 0.0331, 0.7342], ["H", "2i", 0.1102, 0.5864, 0.5077], ["H", "2i", 0.2509, 0.1333, 0.4961], ["H", "2i", 0.2811, 0.5249, 0.0952], ["H", "2i", 0.2762, 0.7121, 0.2732], ["H", "2i", 0.2892, 0.4763, 0.9273], ["H", "2i", 0.2996, 0.5936, 0.7053], ["H", "2i", 0.4535, 0.7528, 0.1969], ["H", "2i", 0.4211, 0.6609, 0.4351], ["C", "2i", 0.1108, 0.7087, 0.9832], ["C", "2i", 0.2769, 0.5756, 0.9794], ["C", "2i", 0.3288, 0.1952, 0.714], ["C", "2i", 0.3476, 0.195, 0.4523], ["C", "2i", 0.3621, 0.1718, 0.2002], ["C", "2i", 0.4038, 0.2348, 0.5504], ["C", "2i", 0.3978, 0.6531, 0.6632], ["C", "2i", 0.4165, 0.2299, 0.2985], ["C", "2i", 0.4588, 0.6886, 0.7603], ["C", "2i", 0.4672, 0.6913, 0.5095], ["O", "2i", -0.0025, 1.0171, 0.7218], ["O", "2i", 0.016, 0.3285, 0.0066], ["O", "2i", 0.0198, 0.523, 0.7076], ["O", "2i", 0.1046, 0.854, 0.9791], ["O", "2i", 0.1183, 0.6398, 0.4032], ["O", "2i", 0.2072, 0.1922, 0.2258], ["O", "2i", 0.2331, 0.1034, 0.7636], ["O", "2i", 0.339, 0.7785, 0.1893], ["O", "2i", 0.3596, 0.2492, 0.8055], ["O", "2i", 0.413, 0.644, 0.9107], ["O", "2i", 0.4693, 0.0958, 0.0971]], "relaxed_in": "r²SCAN+rVV10", "starting_structure": "a measured one from the Crystallography Open Database"}, "values": {"electron_mass_mₑ": 2.6, "electron_masses_by_direction_mₑ": {"at 15° from [011]": 1.6, "at 11° from [01−1]": 2.2, "at 8° from the normal to the bc plane": 12}, "electron_mass_within_layers_mₑ": 3.1, "electron_density_of_states_mass_mₑ": 2.8, "effective_density_of_conduction_states_at_300_K_per_cm3": 1.2e+20, "conduction_bottom_at": "zone-boundary point k = (0, 0.5, 0)", "distance_to_the_next_conduction_band_eV": 0.28, "hole_mass_mₑ": 14, "hole_masses_by_direction_mₑ": {"at 3° from [10−1]": 5.6, "at 19° from [101]": "over 50", "at 7° from b": "over 50"}, "hole_mass_within_layers_mₑ": 10, "hole_density_of_states_mass_mₑ": 12, "effective_density_of_valence_states_at_300_K_per_cm3": 1e+21, "valence_top_at": "Γ", "distance_to_the_next_valence_band_eV": 0.02}, "ground_state": {"method": "r²SCAN+rVV10", "program": "our DFT code", "energy_above_hull_meV_per_atom": 122, "magnetic_order_without_4f_moments": "none"}, "notes_on_the_results": {"notes": ["Holes, whose edge lies at Γ: 5.56 mₑ at 3° from [10−1], 51 at 19° from [101] and 130 at 7° from b, with a harmonic mean of 14.5. Within the layers the mass runs from 5.57 mₑ at 3° from [10−1] to 54 at 8° from [101], with a harmonic mean of 10.1, or 10.0 with the heavier counted as 50. Their density-of-states mass, with all bands and valleys, is 12.0 mₑ. At the edge's own wavevector, the next band lies 0.15 eV lower. Among the states within 0.1 eV of the edge, that vertical distance falls to about 0.02 eV."], "on_the_method": {"known_error": "We have no test on bands as narrow as its holes', whose masses depend strongly on the functional, and whose real carriers often hop as small polarons."}}, "run_times": {"this_property": ["Our DFT code, r²SCAN+rVV10 single point with band energies, 6 runs (70 atoms, 18 k-points): from 13 s (bands at 1 k-point) to 74 s (bands at 320 k-points) on 16 vCPUs (AMD EPYC), summing to 4.8 min.", "BoltzTraP2, band interpolation and Boltzmann transport (70 atoms, 4 bands, 429 irreducible k-points): 4 s on 4 vCPUs (AMD EPYC).", "Together these used 77 vCPU-minutes."]}}